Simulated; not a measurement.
{"formula": "Sc2(SeO3)(SeO4)(TeO3)", "space_group": "P2_1/c", "property": "orbital make-up of the electronic states", "method": {"name": "r²SCAN, with Löwdin's projections of the states", "program": "our DFT code", "known_error": "In our tests on 61 crystals, our DFT code and VASP agreed within 0.05 eV on a centre and 1 point on a share nine times in ten, but another choice of orbitals often changes a share by 10 to 60% of itself, and typically moves a centre by 0.1 eV, or by 0.3 for an early metal's d and 0.7 for a metal's p."}, "notes": ["Our DFT code projects the states on free atoms' orbitals, made orthogonal by Löwdin's method, and our own script averages over energy, so counts and shares are approximate.", "A shell's centre is the mean energy of the middle 80% of its filled states, over all its element's atoms, and its marks are the means around their 10% and 90% points. Its count includes its share of the bonds, so a formally empty shell has one too.", "What a shell has below the lowest energy that is counted, as in the 2s bands of N, O and F, is left out, so its count can be short.", "Energies are from the valence-band top, and states are counted down to −12 eV, or −17 for Te 5s. A shell may have gaps between its marks, so its centre is a mean and needn't be a level. Weight in a distant band can pull a mark far out, and the centre too.", "The shares of the highest filled and the lowest empty state are means over any states that are degenerate with them. Those within 0.3 eV can differ, since a flatter band nearby can outweigh that state.", "The rest of the states lies in shells that aren't named, such as most elements' outer s, or in no orbital, as between the atoms. Most metals' empty p shells aren't projected on, so their neighbours' counts and shares take in part of that weight.", "The d shell of Sc is wide enough to take in part of the neighbours' states, so its weight in the filled states can be too high.", "These states are calculated without spin–orbit coupling, which would split Se 4p and Te 5p.", "The remaining notes are on the crystal's structure and ground state.", "The gap in r²SCAN is typically 20 to 30% too narrow, by our tests."], "structure": {"cell": {"a": 6.549, "b": 11.065, "c": 12.488, "beta": 100.95}, "sites": [["Sc", "4e", 0.1944, 0.1541, 0.4091], ["Sc", "4e", 0.2506, 0.6979, 0.5308], ["Te", "4e", 0.3265, 0.5225, 0.1712], ["Se", "4e", 0.1256, 0.652, 0.7811], ["Se", "4e", 0.2974, 0.1086, 0.0429], ["O", "4e", 0.0765, 0.1927, 0.0044], ["O", "4e", 0.0665, 0.5246, 0.8356], ["O", "4e", 0.0922, 0.2213, 0.7687], ["O", "4e", 0.1474, 0.6457, 0.0986], ["O", "4e", 0.2432, 0.5206, 0.4725], ["O", "4e", 0.2691, 0.7372, 0.8737], ["O", "4e", 0.2682, 0.6198, 0.689], ["O", "4e", 0.3071, 0.0793, 0.5527], ["O", "4e", 0.4247, 0.189, 0.9573], ["O", "4e", 0.4367, 0.1101, 0.3401]], "relaxed_in": "r²SCAN", "starting_structure": "a measured one from the Crystallography Open Database"}, "values": {"filled_shells": {"Sc 3d": {"electrons_per_atom": 1.1, "centre_eV": -3.02, "lower_mark_eV": -6.6, "upper_mark_eV": -1.0}, "Te 5s": {"electrons_per_atom": 1.3, "centre_eV": -7.28, "lower_mark_eV": -8.9, "upper_mark_eV": -0.4}, "Te 5p": {"electrons_per_atom": 1.9, "centre_eV": -3.56, "lower_mark_eV": -5.1, "upper_mark_eV": -0.8}, "Se 4p": {"electrons_per_atom": 1.7, "centre_eV": -5.35, "lower_mark_eV": -6.4, "upper_mark_eV": -2.0}, "O 2p": {"electrons_per_atom": 4.9, "centre_eV": -2.53, "lower_mark_eV": -6.1, "upper_mark_eV": -0.6}}, "shares_within_0.3_eV_of_the_valence_band_top_percent": {"O 2p": 78, "Te 5s": 7, "Te 5p": 6, "Sc 3d": 3, "Se 4p": 3, "the rest": 4}, "shares_within_0.3_eV_of_the_conduction_band_bottom_percent": {"Sc 3d": 32, "O 2p": 25, "Te 5p": 7, "Se 4p": 7, "the rest": 29}, "shares_of_the_highest_filled_state_percent": {"O 2p": 77, "Te 5s": 7, "Te 5p": 6, "Se 4p": 3, "Sc 3d": 3, "the rest": 4}, "shares_of_the_lowest_empty_state_percent": {"Sc 3d": 29, "O 2p": 24, "Te 5p": 9, "Se 4p": 6, "the rest": 31}}, "ground_state": {"method": "r²SCAN", "program": "our DFT code", "energy_above_hull_meV_per_atom": 21, "magnetic_order": "none"}, "run_times": {"this_property": ["Our DFT code, r²SCAN single point with density of states (60 atoms, 36 k-points, 225-point k-mesh for the density of states): 4.4 min on 16 vCPUs (AMD EPYC)."]}}